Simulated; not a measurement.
{"formula": "Cu2CdGeSe2S2", "space_group": "C2", "property": "band gap", "method": {"name": "HSE06, without phonons or spin–orbit coupling, but for the values that name the coupling", "program": "dft", "known_error": "In our tests on 80 compounds of Cu or Ag, HSE06 missed the measured gap by 0.35 eV on average, and was usually too narrow."}, "values": {"band_gap_eV": 1.2, "gap_type": "direct", "valence_top_at": "Γ", "conduction_bottom_at": "Γ", "least_direct_gap_eV": 1.2, "band_gap_with_spin_orbit_eV": 1.19}, "structure": {"cell": {"a": 12.092, "b": 5.626, "c": 5.64, "beta": 117.03}, "sites": [["Cu", "4c", 0.2504, 0, 0.2796], ["Cd", "2a", 0, 0.4958, 0], ["Ge", "2b", 0, 0.0153, 0.5], ["Se", "4c", 0.1381, 0.7777, 0.8662], ["S", "4c", 0.1313, 0.2345, 0.402]], "relaxed_in": "r²SCAN", "starting_structure": "a calculated one from the Open Quantum Materials Database"}, "ground_state": {"method": "r²SCAN", "program": "dft", "energy_above_hull_meV_per_atom": 12, "band_gap_eV": 0.44, "magnetic_order": "none"}, "notes_on_the_results": {"notes": ["The gap with spin–orbit coupling is HSE06's, less the 0.01 eV that the coupling takes from the gap in r²SCAN on this structure."]}, "run_times": {"this_property": ["HSE06 single point with band energies (8 atoms, 5×5×5 k-mesh, bands at 2 k-points): 95 s on 16 vCPUs (AMD EPYC).", "r²SCAN+SOC single point with band energies (8 atoms, 96 k-points, with a search for the band edges): 1.9 min on 16 vCPUs (AMD EPYC).", "Together these used 55 vCPU-minutes.", "Of these, the runs added for a study of the band edges with spin–orbit coupling used 30 vCPU-minutes."]}}